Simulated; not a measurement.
{"formula": "Cu2P2O7", "space_group": "C2/c", "property": "vacancy", "of": {"defect": "Cu vacancy", "charge": 0}, "method": {"name": "r²SCAN supercell, relaxed in a fixed cell", "program": "dft", "known_error": "In 25 pure metals the vacancy's energy was 0.3 eV from the measured one on average and up to 1.1 eV off, and five vacancies other than O's in compounds with a gap were 0.2 to 1.1 eV too low; no alloy or metallic compound was checked, and of magnetic compounds only two oxides, whose O vacancies were 0.3 and 0.9 eV too high."}, "notes": ["Only the neutral defect was calculated, though in a crystal with a gap a charged one may cost less.", "The remaining notes are on the crystal's structure and ground state.", "r²SCAN can choose the wrong magnetic order, or give one to a crystal that really has none."], "caution": "The crystal's structure or ground state is in some doubt; see the notes after the results.", "structure": {"cell": {"a": 7.034, "b": 8.111, "c": 9.225, "beta": 110.72}, "sites": [["Cu", "8f", 0.0244, 0.1867, 0.4915], ["P", "8f", 0.1925, 0.4887, 0.7067], ["O", "4e", 0, 0.5599, 0.25], ["O", "8f", 0.1277, 0.0009, 0.137], ["O", "8f", 0.164, 0.3509, 0.121], ["O", "8f", 0.2229, 0.3432, 0.6134]], "relaxed_in": "r²SCAN", "starting_structure": "a measured one from the Crystallography Open Database"}, "values": {"formation_energy_with_its_atom_put_in_its_element_eV": null, "element_as": null, "change_of_net_moment_muB": null}, "ground_state": {"method": "r²SCAN", "program": "dft", "energy_above_hull_meV_per_atom": 0, "magnetic_order": "antiferromagnetic"}, "notes_on_the_results": {"notes": ["Its energy isn't settled. Of the 83 atoms over 5.0 Å away, it moves 1 by more than the 0.5 Å that is allowed. The largest such move is O's 0.52 Å, so the supercell may be too small for it, or the crystal unstable. In a supercell of 132 atoms that repeats every 10.7 Å, the calculation gave 4.32 eV for the vacancy, against fcc Cu (space group Fm-3m). The cell's net moment changed by 1.00 μB. A lone vacancy's energy in this crystal may be very different, so nothing here counts as a value. A learned potential (PET-OMat) gave DFT its first guess. Four further starting structures for DFT had a new bond between two of the vacancy's anions. Those gave no clearly lower form.", "The remaining notes are on the crystal's structure and ground state.", "Without a U, the gap in r²SCAN of a compound with moments on an open d shell can be several times too narrow."]}, "run_times": {"this_property": ["The learned potential PET-OMat, relaxations of a supercell with a vacancy (131 atoms, 1 defect position): 6.1 min on 16 vCPUs (AMD EPYC).", "r²SCAN relaxation in a fixed cell, 7 runs (8 k-points, spin-polarised): from 3.7 min (132 atoms, 8 steps) to 15 min (131 atoms, 17 steps) on 16 vCPUs (AMD EPYC), summing to 57 min.", "r²SCAN single point, 10 runs (spin-polarised): from 15 s (44 atoms, 24 k-points) to 3.2 min (131 atoms, 12 k-points) on 16 vCPUs (AMD EPYC), summing to 20 min.", "Together these used 22 vCPU-hours.", "Its runs, timed or not, include those on the perfect crystal, but not any shared ones behind its element's energy."]}}